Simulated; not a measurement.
{"formula": "Fr2YbF4", "space_group": "I4/mmm", "property": "Bader charges", "method": {"name": "r²SCAN, with Bader's analysis of the density", "program": "our DFT code", "known_error": "In our tests on over 100 crystals, our DFT code's and VASP's mean charges of an element differed by 0.01 e in the median, and by about 0.3 e at most, in perchlorates, where our DFT code's match a calculation with all the electrons."}, "notes": ["A Bader charge is not an oxidation state: in a salt it's usually smaller, and in an alloy it also counts how the atoms share the space.", "Our own script averages the atoms' charges, and gives any maximum of the density on a bond between two like atoms of a non-metal or metalloid to those atoms.", "The values leave out spin–orbit coupling.", "The remaining notes are on the crystal's structure and ground state.", "Nearly all the compounds of Fr from which the hull is built are copies of like elements' compounds, so a missing competing phase is likelier than usual.", "r²SCAN binds trivalent Yb too weakly, by about 0.6 eV for each Yb atom beyond its usual error, and divalent YbCl₂ by 0.4, in our tests against measurement.", "r²SCAN can give a metal moments that are too large, or that the real one lacks, and can choose the wrong order."], "caution": "Some of these results are doubtful; see the notes after them.", "values": {"mean_charges_e": null}, "structure": {"cell": {"a": 4.587, "c": 15.45}, "sites": [["Fr", "4e", 0, 0, 0.3486], ["Yb", "2a", 0, 0, 0], ["F", "4c", 0, 0.5, 0], ["F", "4e", 0, 0, 0.147]], "relaxed_in": "r²SCAN", "starting_structure": "a guess, made by putting other elements into another crystal's structure, with its cell estimated from like compounds, by learned potentials and a fit to DFT's volumes"}, "ground_state": {"method": "r²SCAN", "program": "our DFT code", "energy_above_hull_meV_per_atom": 0, "magnetic_order": "ferromagnetic", "kind_of_order_is_decided_in_this_method": false}, "notes_on_the_results": {"notes": ["A run for this analysis departs from the ground state's: a moment differs by 0.28 μB. So one of the two isn't converged, or they are in different states. For that reason its figures, which follow, don't count as the crystal's values.", "Bader charges, in e, as each element's mean: Fr +0.87, Yb +1.77 and F −0.88.", "The atoms' regions have mean volumes, in Å³, of: Fr 40.8, Yb 14.4 and F 16.7.", "The remaining notes are on the crystal's structure and ground state.", "The magnetic order is undecided, since no order with opposed spins was tried.", "r²SCAN puts ytterbium's filled 4f states too high, which often closes a gap, and then makes its magnetic order unreliable. In that functional the crystal's electrons nearly fill whole bands, so the real one may well be a semiconductor.", "Spin–orbit coupling takes the ground state's density of states at the Fermi level from 0.55 to 0.38 per eV per atom. So large a change may come from a sharp peak, and is then unreliable.", "Its moment on Yb probably comes from its 4f states lying too high, since divalent Yb has none."]}, "run_times": {"this_property": ["Our DFT code, r²SCAN single point with Bader charges (7 atoms, 576 k-points, spin-polarised): 4.3 min on 4 vCPUs (Intel Xeon)."]}}